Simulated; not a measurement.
{"formula": "K3Mg2F7", "space_group": "I4/mmm", "property": "orbital make-up of the electronic states", "method": {"name": "r²SCAN, with Löwdin's projections of the states", "program": "our DFT code", "known_error": "In our tests on 61 crystals, our DFT code and VASP agreed within 0.05 eV on a centre and 1 point on a share nine times in ten, but another choice of orbitals often changes a share by 10 to 60% of itself, and typically moves a centre by 0.1 eV, or by 0.3 for an early metal's d and 0.7 for a metal's p."}, "notes": ["Our DFT code projects the states on free atoms' orbitals, made orthogonal by Löwdin's method, and our own script averages over energy, so counts and shares are approximate.", "A shell's centre is the mean energy of the middle 80% of its filled states, over all its element's atoms, and its marks are the means around their 10% and 90% points. Its count includes its share of the bonds, so a formally empty shell has one too.", "What a shell has below the lowest energy that is counted, as in the 2s bands of N, O and F, is left out, so its count can be short.", "Energies are from the valence-band top, and states are counted down to −12 eV, or −17 for K 3p. A shell may have gaps between its marks, so its centre is a mean and needn't be a level. Weight in a distant band can pull a mark far out, and the centre too.", "The shares of the highest filled and the lowest empty state are means over any states that are degenerate with them. Those within 0.3 eV can differ, since a flatter band nearby can outweigh that state.", "The remaining notes are on the crystal's structure and ground state.", "The gap of a halide in r²SCAN is typically 25 to 35% too narrow, by our tests."], "caution": "Some of these results are doubtful; see the notes after them.", "structure": {"cell": {"a": 3.971, "c": 21.065}, "sites": [["K", "2a", 0, 0, 0], ["K", "4e", 0, 0, 0.186], ["Mg", "4e", 0, 0, 0.4049], ["F", "2b", 0, 0, 0.5], ["F", "4e", 0, 0, 0.3105], ["F", "8g", 0, 0.5, 0.0943]], "relaxed_in": "r²SCAN", "starting_structure": "a calculated one, made by putting other elements into a structure from the Materials Project or the Crystallography Open Database and relaxing it with the learned potential PET-OMat"}, "values": {"filled_shells": {"K 3p": {"electrons_per_atom": 6.0, "centre_eV": -9.42, "lower_mark_eV": -9.6, "upper_mark_eV": -9.2}, "F 2p": {"electrons_per_atom": 5.8, "centre_eV": -1.06, "lower_mark_eV": -2.4, "upper_mark_eV": -0.2}}, "shares_within_0.3_eV_of_the_valence_band_top_percent": {"F 2p": 99, "the rest": 1}, "shares_within_0.3_eV_of_the_conduction_band_bottom_percent": {"F 2p": 2, "the rest": 98}, "shares_of_the_highest_filled_state_percent": {"F 2p": 99, "the rest": 1}, "shares_of_the_lowest_empty_state_percent": {"F 2p": 1, "the rest": 99}}, "ground_state": {"method": "r²SCAN", "program": "our DFT code", "energy_above_hull_meV_per_atom": 0, "magnetic_order": "none"}, "notes_on_the_results": {"notes": ["The highest energy at which K 3p holds most of the states is −9.19 eV, and the next band begins 5.45 eV above that.", "The rest of the states lies in shells that aren't named, such as most elements' outer s, or in no orbital, as between the atoms. At the conduction-band bottom it is so large that the named shells are a poor description. Most metals' empty p shells aren't projected on, so their neighbours' counts and shares take in part of that weight."]}, "run_times": {"this_property": ["Our DFT code, r²SCAN single point with density of states (12 atoms, 7×7×7 k-mesh, 14×14×14 k-mesh for the density of states): 16 s on 16 vCPUs (Intel Xeon)."]}}